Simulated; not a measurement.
{"what": "Modifying a surface, as before an etch: OH replaced by Br, on a rearranged form of hydroxylated α-Al₂O₃(1-102), with terminal OH and bridging OH", "coverage": "2 exchanges in the cell, which is 1.6 per nm², or 2/5 for each (1×1) cell of the unreconstructed face", "series": "The coverage changes, through 1, 2, 4 and 6 in the cell.", "method": "Plane-wave PAW DFT in our DFT code, with a smooth cutoff centred on 570 eV, a Γ-centred 2×2 mesh, a dipole correction, and Gaussian smearing of 0.02 eV, extrapolated to zero. Slabs and gases were relaxed in r²SCAN+rVV10. RPBE, rev-vdW-DF2 and HSE06 are single points on the r²SCAN+rVV10 structures and lattice, and of those only rev-vdW-DF2 has dispersion. The cell keeps the untreated lattice, so a modified layer can be strained. Energies have no zero-point, thermal or spin–orbit terms, and none is a barrier. Each slab's energy had a search for lower electronic states, spin-polarised ones included (a lighter one in HSE06). Each gas is the lowest of a few shapes, in each functional's own lowest spin, which needn't be the measured ground state.", "starting_surface": "Al₆₀H₂₀O₁₀₀, over 121.7 Å². The slab was cut from the bulk crystal, with 3 layers of five planes, of which the lowest is held. Water was split on it, at places that were sought with the learned potential PET-MAD and ranked in r²SCAN+rVV10. Its back has the same ending, which is held too. All that, and any count in its name, describes the surface as it was first made. A further search with nothing added, on learned potentials and then in DFT, found a rearranged form, which is the start here. Its energy against the first, in eV a cell, is -0.35 in r²SCAN+rVV10, +0.01 in RPBE and -0.27 in rev-vdW-DF2. Back bonds broken: none. New ones: none. It has 4 fewer OH and 2 more H₂O. A real surface needn't have this form.", "search": "Basin hopping with short anneals, on the learned potentials PET-MAD-XS and PET-MAD-S (1.6), which have no spin, tried 4,816 structures, with the added atoms on the surface, in its bonds and beneath it. The lowest from a search that began on the surface as it was first made was a start and a candidate too. The lowest structures with other added elements were also tried here, first on a learned potential. The structure shown was missed by this coverage's own search, and made from the lowest with another element in the added one's place. The surface's own atoms could move, but none was added or lost beyond the exchange, which fixes only the net composition. A structure didn't count if a molecule had come off (but for a hydride that hydrogen bonds hold), if two like added atoms had bonded, if one lay among the held atoms, or if it stood over 6 Å above the starting top. DFT calculated 20 of them and relaxed 16, with PET-MAD-S choosing the optimiser's steps. The lowest in this cell needn't be the real surface's form, nor one that it can reach.", "known_errors": "This surface's values haven't been checked against measurements. On elemental metals, r²SCAN+rVV10 overbound 14 measured adatoms by a mean 12% of their bonds (0.41 eV), and RPBE erred by 5%. Against nine measured enthalpies of reactions among main-group gases, the bare electronic energies were off by a mean 2% (0.16 eV) in r²SCAN+rVV10, 8% in RPBE, 5% in rev-vdW-DF2 and 2% in HSE06. Against four of tungsten's fluorides, which also lack spin–orbit coupling, r²SCAN+rVV10 overbound by a mean 7% (0.9 eV). Removal energies haven't been checked against measurements, and aren't etch rates. They can jump by several eV between coverages, with how well the hole heals. Of about 1,600 whose remaining atoms another calculation also reached, a fifth were over 10% lower with the rest in its lowest known form. RPBE's removal energies can be far below the others'. In one test each on Si, TiN and HfO₂, relaxing the slabs in RPBE at its own volume raised them by 1, 5 and 19% (up to 0.65 eV), which closed under a fifth of that difference. A second search, twice as hard and from another seed, ended over 0.05 eV a cell above or below the first in 3 of 78 plain overlayers, and in 33 of 76 rebuilt layers. Those 33 differed by a median 3% of the mean reaction energy (0.04 eV), and four by over 10%. On the same structures and one k-point, VASP differed from our DFT code by a mean 0.7% in both 173 reaction energies (0.01 eV) and 100 removal energies (0.03 eV).", "lowest_structure_in_r²SCAN+rVV10": "The added atoms lie on the surface, and break none of its back bonds. The starting surface had 1 H₂O more.", "reaction_energies_eV (negative is downhill)": [{"reaction": "OH(surface) + HBr(g) → Br(surface) + H₂O(g)", "mean_from_the_starting_surface": {"r²SCAN+rVV10": -0.32, "RPBE": -0.33, "rev-vdW-DF2": -0.27, "HSE06": -0.33}, "methods_on_its_sign": "they agree", "mean_from_1_to_2_in_the_cell": {"r²SCAN+rVV10": -0.3, "RPBE": -0.38, "rev-vdW-DF2": -0.25, "HSE06": -0.32}}, {"reaction": "OH(surface) + 1/2 Br₂(g) → Br(surface) + 1/2 O₂(g) + 1/2 H₂(g)", "mean_from_the_starting_surface": {"r²SCAN+rVV10": 1.64, "RPBE": 1.56, "rev-vdW-DF2": 1.71, "HSE06": 1.75}, "methods_on_its_sign": "they agree"}], "the_modified_layer": {"about": "All in r²SCAN+rVV10, as means over each group. For the surface's own atoms, two numbers are the values before and after the modification. Bonds are judged by distance. A back bond joins two of the starting surface's atoms, other than H and terminal groups, and counts as broken once it's 25% longer or another atom has gone into it. ICOHP (more negative for a stronger covalent bond, and not a bond energy) and the bond order ICOBI come from our DFT code's own, still provisional projection, and compare only between bonds of the same elements. Bader's charges are left out where their basins are in doubt. Löwdin's depend on the projection, and show only trends.", "added_atoms": [{"atoms": "2 Br, bonded to 1 Al", "height_over_those_Å": 2.24, "Bader_charge_e": -0.79, "Löwdin_charge_e": -0.32, "Br–Al": {"length_Å": 2.422, "ICOHP_eV": -5.39, "ICOBI": 0.66}}], "lowest_and_highest_added_atom_over_the_starting_top_Å": [-0.11, -0.1], "mean_distance_to_the_nearest_like_added_atom_Å": {"Br": 4.76}, "the_surface's_atoms": [{"atoms": "2 Al, bonded to 1 Br of the added atoms", "rise_Å": -0.04, "Bader_charge_e": [2.6, 2.57], "change_of_Löwdin_charge_e": -0.13, "back_bonds_an_atom": {"before": 5.0, "kept": 5.0}, "kept_back_bonds": {"to": "O", "length_Å": [1.957, 1.939], "ICOHP_eV": [-4.3, -4.3], "ICOBI": [0.378, 0.382]}}], "broken_back_bonds_in_the_cell": 0}, "levels_eV": {"about": "The edges are the highest filled and lowest empty levels on the mesh, from the vacuum over the top face. The whole slab's are often states of its untreated back, so the upper half's take only levels with a third or more of their weight above about the starting slab's middle, and can jump by 1 eV or more as a level crosses that share. They are a thin slab's, which may be surface states, and aren't the bulk's ionisation energy or electron affinity.", "edges": {"r²SCAN+rVV10": {"before": {"whole_slab": [-6.41, -1.4], "upper_half": [-6.41, -1.4]}, "after": {"whole_slab": [-7.02, -2.12], "upper_half": [-7.02, -1.94]}}, "HSE06": {"before": {"whole_slab": [-7.22, -1.23], "upper_half": [-7.22, -1.23]}, "after": {"whole_slab": [-7.59, -1.97], "upper_half": [-7.59, -1.75]}}}, "rise_of_the_vacuum_level_over_the_held_atoms'_potential": {"r²SCAN+rVV10": 0.79, "RPBE": 0.78, "rev-vdW-DF2": 0.74, "HSE06": 0.82}}, "other_structures": {"others_that_r²SCAN+rVV10_relaxed_to_within_0.01_to_0.2_eV_a_cell": 4}, "structure": {"about": "Relaxed in r²SCAN+rVV10, in Cartesian Å, and without its 125 deepest atoms.", "cell": [[10.798, 0.0, 0.0], [0.674, 11.272, 0.0], [0.0, 0.0, 33.0]], "added": ["Br 9.98 0.44 15.19", "Br 5.75 2.61 15.18"], "others": ["H 4.52 9.57 15.28", "H 1.62 4.29 15.28", "H 2.20 6.54 14.81", "H 2.92 8.04 14.79", "O 2.09 7.51 14.62", "O 1.67 4.92 14.55", "O 3.98 9.29 14.54", "H 8.59 1.52 13.95", "H 4.42 3.74 13.92", "H 11.01 5.89 13.90", "H 2.77 10.44 13.90", "O 10.71 6.56 13.24", "O 2.42 11.07 13.22", "O 8.31 2.09 13.18", "O 4.13 4.32 13.18", "O 6.60 8.82 13.12", "O 11.24 9.23 13.11", "O 2.20 2.45 13.11", "O 4.64 6.94 13.10", "O 6.37 0.20 13.10", "O 8.81 4.72 13.10", "Al 4.80 8.80 13.00", "Al 2.26 4.30 12.96", "Al 11.33 11.04 12.96", "Al 6.44 2.02 12.93", "Al 1.44 7.78 12.89", "Al 7.93 9.99 12.73", "Al 3.14 1.02 12.66", "Al 9.75 3.27 12.66", "Al 5.56 5.53 12.66", "Al 8.96 6.51 12.65", "O 8.84 8.30 12.21", "O 10.54 1.58 12.20", "O 6.35 3.83 12.19", "O 9.54 10.82 12.19", "O 2.18 6.05 12.17", "O 4.61 10.62 12.17", "O 7.15 6.31 12.16", "O 2.96 8.58 12.16", "O 4.69 1.83 12.15", "O 0.50 4.07 12.14", "Al 10.36 9.15 11.46", "Al 3.69 6.94 11.45", "Al 1.27 2.40 11.43", "Al 5.47 0.12 11.43", "Al 6.95 8.05 11.43", "Al 7.85 4.60 11.41", "Al 2.83 10.23 11.38", "Al 8.74 1.21 11.37", "Al 4.54 3.50 11.35", "Al 0.47 5.77 11.35"]}, "run_times": ["r²SCAN+rVV10 relaxation of the starting surface in our DFT code, with other functionals' single points, 2 runs (180 atoms): 586 to 1,087 s each on 16 vCPUs (AMD EPYC, AMD EPYC 9755).", "r²SCAN+rVV10 relaxations of a gas in our DFT code, with other functionals' single points, 5 runs (2 to 3 atoms): 29 to 800 s each on 8 vCPUs (AMD EPYC).", "relaxations with the treatment undone, on the learned potential PET-MAD-S (1.6): 843 s on 16 vCPUs (AMD EPYC 9755).", "HSE06 single points in our DFT code, from r²SCAN+rVV10's states, 2 runs (178 to 180 atoms): 42 to 89 s each on one H100.", "basin hopping on the learned potentials PET-MAD-XS and PET-MAD-S (1.6), 3 runs (178 atoms): 2,702 to 3,134 s each on 16 vCPUs (AMD EPYC, Intel Xeon).", "r²SCAN+rVV10 relaxations of a coverage's candidates in our DFT code, with other functionals' single points, 2 runs (178 atoms): 1,270 to 4,311 s each on 16 vCPUs (AMD EPYC 9755).", "relaxations with a learned potential, and not DFT (178 atoms): 1 s on one shared H100.", "a look for atoms to remove, on the learned potential PET-MAD-S (1.6): 1 s on 16 vCPUs (Intel Xeon 6975P-C)."]}